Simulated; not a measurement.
{"formula": "Hf7ZrO16", "space_group": "P1", "property": "doping limits", "method": {"name": "r²SCAN supercells of the charged native defects, at one k-point, corrected for their size, and set against HSE06's band edges", "program": "VASP 6.6.1, with our DFT code for the band edges and the permittivity, and pydefect 0.10.1 for the correction", "known_error": "Where two crystals' limits differed by 0.75 eV or more, the one with the lower value had reached the higher measured carrier density in 26 of 26 p-type pairs, mostly against three oxides, and 36 of 47 n-type ones, and in wide gaps the limits can be too hopeful by 0.7 eV or more."}, "notes": ["The limits are from vacancies of Hf, Zr and O; interstitial Hf, Zr and O; the antisites O on Hf, O on Zr, Hf on O and Zr on O. Of the sites of Hf and O, only three each were calculated. Net charges are in brackets, with any spin. With its electrons paired, each is taken at its usual charges, or, if it has none, at growing charges of both signs, up to one that is too great for it, and beyond 4 only as far as its ions' full charges lead. Unpaired electrons are tried where one of those states has a level for them. A listed state needn't be the defect's stable one anywhere in the gap, and at a high charge may include carriers that the host traps beside it. The supercell has 96 atoms, and its images lie 10.1 Å apart. There, at one mean-value k-point, away from Γ, VASP relaxed 130 defect structures with PBEsol, and then, with r²SCAN, each defect's best at each charge that it held. A relaxation stops, often at its first step in the second functional, once it is predicted to gain under 4 meV more in the first or 8 meV in the second, and that gain is counted. One that runs out of steps may have up to 50 meV left. The size correction (after Kumagai and Oba) uses a static permittivity of 20 to 24 by axis.", "A limit is the Fermi level at which the first of these native defects costs nothing, and says nothing of whether a dopant dissolves or is shallow.", "The remaining notes are on the crystal's structure and ground state.", "The gap in r²SCAN is typically 20 to 30% too narrow, by our tests."], "caution": "Some of these results are doubtful; see the notes after them.", "structure": {"cell": {"a": 7.137, "b": 7.146, "c": 7.276, "alpha": 119.25, "beta": 119.16, "gamma": 90.33}, "sites": [["Hf", "1a", 0, 0, 0], ["Hf", "1a", 0.0167, 0.0165, 0.4999], ["Hf", "1a", 0.0326, 0.5323, 0.5653], ["Hf", "1a", 0.0493, 0.5493, 0.065], ["Hf", "1a", 0.4997, 0.4991, 0.0001], ["Hf", "1a", 0.5324, 0.0313, 0.5646], ["Hf", "1a", 0.5497, 0.0486, 0.0646], ["Zr", "1a", 0.5174, 0.5161, 0.5013], ["O", "1a", 0.0004, 0.8604, 0.6645], ["O", "1a", 0.1216, 0.3709, 0.7642], ["O", "1a", 0.1782, 0.928, 0.3012], ["O", "1a", 0.1861, 0.5481, 0.398], ["O", "1a", 0.3207, 0.1787, 0.1639], ["O", "1a", 0.3693, 0.7268, 0.8975], ["O", "1a", 0.389, 0.1384, 0.8005], ["O", "1a", 0.4096, 0.6602, 0.2634], ["O", "1a", 0.5011, 0.359, 0.6654], ["O", "1a", 0.6224, 0.8726, 0.7653], ["O", "1a", 0.6784, 0.4272, 0.2992], ["O", "1a", 0.6877, 0.0481, 0.3991], ["O", "1a", 0.8202, 0.6811, 0.1643], ["O", "1a", 0.8688, 0.2279, 0.8988], ["O", "1a", 0.8918, 0.6402, 0.802], ["O", "1a", 0.9104, 0.1598, 0.2646]], "relaxed_in": "r²SCAN", "starting_structure": "an ordered model of a disordered alloy, made by putting other elements into a structure from the Materials Project or the Crystallography Open Database and relaxing it with the learned potential PET-OMat"}, "values": {"host_band_gap_eV": 5.91, "p_type_limit_above_valence_band_eV": 0.97, "n_type_limit_below_conduction_band_eV": null, "growth_for_these_limits": "the best for each doping"}, "ground_state": {"method": "r²SCAN", "program": "our DFT code", "energy_above_hull_meV_per_atom": 20, "magnetic_order": "none"}, "notes_on_the_results": {"notes": ["Aligned by the mean electrostatic potential, HSE06's valence-band top lies 0.72 eV below r²SCAN's, and its conduction-band bottom 0.45 eV above r²SCAN's, whose gap is 4.74 eV with the supercell's settings. These values leave out spin–orbit coupling, which narrows the ground state's gap by 0.04 eV. HSE06 can make a gap this wide too narrow, and both limits too hopeful. In our tests the limits were up to 0.7 eV too hopeful in main-group oxides and nitrides, and the gaps fell shortest in salts, while those of titanates and a tantalate were about right. The chemical potentials are bounded by the crystal's competing phases, calculated in our DFT code with r²SCAN at 0 K, and by O₂ at 1000 K and 1 bar, with free energies from CODATA and the NIST-JANAF tables. Any lower form of its own formula is ignored. These energies put the crystal 20 meV per atom above its competing phases of other formulas, which is within the functional's error, so it is taken as level with them, which narrows the chemical potentials' range or fixes them.", "p-type limit: 0.97 eV, counted from the valence-band top into the gap. With the Fermi level there, the O vacancy (2+) costs nothing. This is with chemical potentials, counted from the elements at 0 K, of −9.21 eV for Hf, −9.03 eV for Zr and −1.10 eV for O, in equilibrium with O₂ gas at 1000 K and 1 bar, solid HfO₂ from the Materials Project and solid ZrO₂ from the Materials Project.", "In that growth, with the Fermi level at the valence-band top, the formation energies, in the order in which the donors would pin it, are −1.94 eV for the O vacancy (2+), −3.20 eV for Hf on O (6+), −2.78 eV for Zr on O (6+), −1.41 eV for interstitial Hf (4+), −0.60 eV for interstitial Zr (4+), 0.23 eV for Hf on O (5+, spin 1/2), 0.45 eV for Zr on O (5+, spin 1/2), 2.50 eV for interstitial Hf (3+, spin 1/2), 3.76 eV for Zr on O (4+, spin 1), 3.78 eV for Hf on O (4+), 3.03 eV for interstitial Zr (3+, spin 1/2), 1.59 eV for the O vacancy (+, spin 1/2), 7.04 eV for Zr on O (3+, spin 1/2), 7.44 eV for Hf on O (3+, spin 1/2), 10.65 eV for Zr on O (2+), 11.15 eV for Hf on O (2+), 7.16 eV for O on Zr (+, spin 1/2), 7.31 eV for O on Hf (+, spin 1/2), 14.53 eV for Zr on O (+, spin 1/2) and 15.12 eV for Hf on O (+, spin 1/2). For a lower form of Hf on O (5+, spin 1/2) there is only a rough estimate from PBEsol, by which it would pin the Fermi level later. Around the O vacancy (2+), its 2 nearest Hf (at first 2.03 to 2.13 Å away) move about 0.25 Å outwards, and its nearest Zr (at first 2.16 Å away) moves about 0.2 Å outwards.", "n-type limit: not settled, since the atoms didn't settle around one form of O on Hf (6−) and one form of O on Zr (6−), which might pin first. The structures that did settle put it at 0.40 eV or more, counted from the conduction-band bottom into the gap. With the Fermi level at that value, the Zr vacancy (4−) costs nothing. This is with chemical potentials, counted from the elements at 0 K, of −0.57 eV for Hf, −0.39 eV for Zr and −5.42 eV for O, in equilibrium with solid HfO₂ from the Materials Project, solid ZrO₂ from the Materials Project and solid ZrO (structure by analogy). The limit depends on how stable solid ZrO really is, for which only a predicted structure was used.", "In that growth, with the Fermi level at the conduction-band bottom, the formation energies, in the order in which the acceptors would pin it, are −1.60 eV for the Zr vacancy (4−), −1.37 eV for the Hf vacancy (4−), −0.87 eV for interstitial O (3−, spin 1/2), −0.38 eV for interstitial O (2−), −0.62 eV for O on Zr (6−), −0.54 eV for O on Hf (6−), 2.34 eV for O on Zr (5−, spin 1/2), 2.58 eV for O on Hf (5−, spin 1/2), 2.66 eV for the Zr vacancy (3−, spin 1/2), 2.82 eV for the Hf vacancy (3−, spin 1/2), 4.59 eV for Zr on O (4−), 5.01 eV for O on Hf (4−), 5.29 eV for O on Zr (4−), 5.31 eV for Hf on O (4−), 5.13 eV for Zr on O (3−, spin 1/2), 5.81 eV for Hf on O (3−, spin 1/2), 5.47 eV for Zr on O (2−), 8.67 eV for O on Hf (3−, spin 1/2), 8.67 eV for O on Zr (3−, spin 1/2), 5.86 eV for Hf on O (2−), 3.74 eV for interstitial O (−, spin 1/2), 5.98 eV for Zr on O (−, spin 1/2), 12.11 eV for O on Zr (2−), 12.29 eV for O on Hf (2−), 6.72 eV for Hf on O (−, spin 1/2), 16.38 eV for O on Zr (−, spin 1/2) and 16.57 eV for O on Hf (−, spin 1/2). For a lower form of O on Zr (4−) there is only a rough estimate from PBEsol, by which it would pin the Fermi level later. Around the Zr vacancy (4−), its 7 nearest O (at first 2.04 to 2.26 Å away) move about 0.2 Å outwards.", "O on Hf (2+) and O on Zr (2+) are left out, since each doesn't hold that charge here, and takes electrons from the valence band or from distant atoms. Whether a defect holds a charge was tested only in PBEsol or r²SCAN, so a state that is left out might be held with the Fermi level between r²SCAN's band edge and HSE06's."]}, "run_times": {"this_property": ["Our DFT code, r²SCAN single point (24 atoms, 48 k-points): 9 s on 16 vCPUs (AMD EPYC).", "Our DFT code, HSE06 single point with band energies (24 atoms, 3×3×3 k-mesh, bands at 3 k-points): 2.9 min on 16 vCPUs (AMD EPYC).", "Our DFT code, r²SCAN single point with band energies (24 atoms, 4×4×4 k-mesh, bands at 4 k-points): 17 s on 16 vCPUs (AMD EPYC).", "Our DFT code, r²SCAN DFPT Γ-point phonons, permittivity and Born charges with their ground state (24 atoms, 48 k-points, 48-point k-mesh for the density and further k-points of its own for the field's response): 2.4 min on 16 vCPUs (AMD EPYC).", "pydefect, finite-size charge corrections, 179 runs: 2 to 3 s each on 4 vCPUs, summing to 6.4 min.", "Its runs, timed or not, include those on the perfect crystal, and any on an element, but not those behind its hull of competing phases."]}}